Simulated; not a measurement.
{"formula": "Ba2YCu3O6", "space_group": "P4/mmm", "property": "vacancy", "of": {"defect": "O vacancy", "site": ["O", "4i", 0, 0.5, 0.1205], "charge": 0}, "method": {"name": "r²SCAN supercell, relaxed in a fixed cell", "program": "dft", "known_error": "In 25 pure metals the vacancy's energy was 0.3 eV from the measured one on average and up to 1.1 eV off, and O's in twelve oxides 0.8 eV and up to 1.9; no alloy or metallic compound was checked, and of magnetic compounds only two oxides, whose O vacancies were 0.3 and 0.9 eV too high."}, "notes": ["It is in an antiferromagnetic supercell of 96 atoms that repeats every 10.9 Å.", "In the compound the chemical potential of O is at most its element's, and wherever it is lower, the vacancy costs less by as much.", "Only the neutral defect was calculated, though in a crystal with a gap a charged one may cost less.", "An element's sites are numbered in the order in which the structure lists them.", "The remaining notes are on the crystal's structure and ground state.", "r²SCAN can choose the wrong magnetic order, or give one to a crystal that really has none."], "caution": "The crystal's structure or ground state is in some doubt; see the notes after the results.", "structure": {"cell": {"a": 3.846, "c": 11.898}, "sites": [["Ba", "2g", 0, 0, 0.3061], ["Y", "1a", 0, 0, 0], ["Cu", "1d", 0.5, 0.5, 0.5], ["Cu", "2h", 0.5, 0.5, 0.1352], ["O", "2h", 0.5, 0.5, 0.3489], ["O", "4i", 0, 0.5, 0.1205]], "relaxed_in": "r²SCAN", "starting_structure": "a calculated one from the Materials Project"}, "values": {"formation_energy_with_its_atom_put_in_its_element_eV": 2.89, "the_same_with_no_atom_moved_eV": 3.53, "element_as": "O₂ molecules", "change_of_net_moment_muB": 0.0}, "ground_state": {"method": "r²SCAN", "program": "dft", "energy_above_hull_meV_per_atom": 0, "magnetic_order": "antiferromagnetic"}, "notes_on_the_results": {"notes": ["Of the sites that DFT relaxed, the cheapest is O2.", "Relaxing moves the nearest atoms: 2 Cu by 0.10 Å inwards.", "The crystal's gap in r²SCAN is 0.15 eV, and the vacancy leaves no level deep in it, and no free electrons or holes. Its filled levels lie in the valence band or near it, so any electrons that it frees lie that low, which doesn't rule out a deep donor.", "A learned potential (PET-OMat) gave DFT its first guess, and found no other low minimum by pushing the atoms around this vacancy. A further site was relaxed only with that potential, which puts O1 higher, though it can misrank them.", "The remaining notes are on the crystal's structure and ground state.", "Without a U, the gap in r²SCAN of a compound with moments on an open d shell can be several times too narrow."]}, "run_times": {"this_property": ["The learned potential PET-OMat, relaxations of a supercell with a vacancy (95 atoms, 2 defect positions): 40 s on 16 vCPUs (AMD EPYC).", "r²SCAN relaxation in a fixed cell, 2 runs (8 k-points, spin-polarised, 5 steps): 91 s (96 atoms) and 1.9 min (95 atoms) on 16 vCPUs (AMD EPYC).", "r²SCAN single point, 5 runs (spin-polarised): from 22 s (24 atoms, 144 k-points) to 4.0 min (95 atoms, 36 k-points) on 16 vCPUs (AMD EPYC), summing to 8.8 min.", "r²SCAN single point (24 atoms, 32 k-points, spin-polarised): 27 s on 4 vCPUs (AMD EPYC).", "Together these used 3.5 vCPU-hours.", "Its runs, timed or not, include those on the perfect crystal, but not any shared ones behind its element's energy."]}}